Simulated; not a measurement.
{"formula": "Cs2BaNp2O7", "space_group": "I4/mmm", "property": "altermagnetism and spin splitting", "method": {"name": "r²SCAN+U (U = 1 eV on Np)", "program": "dft", "known_error": "Its classing of a given order agreed with a second analysis for all 137 antiferromagnets in our tests, and r²SCAN overstated the largest splitting by 40% in the one metal that we set against photoemission (Yang et al., arXiv:2405.12575)."}, "notes": ["These values belong to the calculated collinear order, which may well not be the real one, and another order would have others.", "In the calculated order, spins are opposed in all of the Np–Np pairs at 4.29 Å and in none at 4.41 Å. The real crystal's pattern can be another.", "The remaining notes are on the crystal's structure and ground state.", "The moments on neptunium are the spins alone, without the orbital moment, which opposes the spin and is usually as large or larger. The real moments on neptunium, and their order, may be quite different, or they may vanish.", "With spin–orbit coupling a gap in r²SCAN+U is usually too narrow, so it needn't be nearer the real one than the gap without.", "r²SCAN+U can choose the wrong magnetic order, or give one to a crystal that really has none."], "caution": "Some of these results are doubtful; see the notes after them.", "structure": {"cell": {"a": 4.414, "c": 23.471}, "sites": [["Cs", "4e", 0, 0, 0.1907], ["Ba", "2a", 0, 0, 0], ["Np", "4e", 0, 0, 0.4085], ["O", "2b", 0, 0, 0.5], ["O", "4e", 0, 0, 0.3252], ["O", "8g", 0, 0.5, 0.083]], "relaxed_in": "r²SCAN+U (U = 1 eV on Np)", "starting_structure": "a calculated one from the Alexandria database"}, "values": {"is_altermagnet": true, "largest_spin_moment_within_a_sphere_μB": 1.74, "wave_type": "d", "mean_splitting_in_the_top_1_eV_of_filled_states_eV": 0.027, "mean_splitting_in_the_bottom_1_eV_of_empty_states_eV": 0.019, "largest_splitting_in_those_filled_states_eV": 0.1, "is_clearly_below_other_sorts_of_order": false, "best_other_order_less_best_altermagnet_meV_per_magnetic_atom": 0.0}, "ground_state": {"method": "r²SCAN+U", "program": "dft", "energy_above_hull_meV_per_atom": 8, "magnetic_order": "antiferromagnetic"}, "notes_on_the_results": {"notes": ["It is an altermagnet, of d-wave type. No translation or inversion takes one spin's atoms to the other's, but a twofold rotation does. So the two spins' bands are split, with a sign that changes across two surfaces through Γ. Of the orders that were searched, the best that isn't an altermagnet lies within 0.5 meV per Np of it, which is too close to rank. That compares the best order of each sort on the structure and k-points of the search's rougher runs, and so leaves out what each gains by relaxing. The two oppose about the same shares of the near pairs of spins, so a list of orders by those shares may show them as one. An order that alternates from cell to cell is no altermagnet. For each of the 5 distinct ways to double the cell, the one that is most like this order was also run, with no atom moved from this order's own relaxed structure. The lowest of those, which alternates across the (001) planes, lies within 0.5 meV per Np of it, which is too close to rank. The energy that is given for the best other order counts the lowest of the doubled cells too.", "The splittings leave out spin–orbit coupling, and are between each band and the same band of the other spin at its k-point. A mean splitting is over a mesh of 1,009 k-points that is skewed to keep off the planes where symmetry allows no splitting. The largest splitting found in the top 1 eV of the filled states is 0.100 eV, between −0.59 and −0.49 eV from the valence top, at a point near k = (0.28, 0.27, 0.68). Bands are paired in order of energy, which understates a splitting where they cross. Here k is in the reciprocal axes of the conventional cell.", "The remaining notes are on the crystal's structure and ground state.", "In rougher runs, whose k-points may differ, another magnetic order lies only 2.1 meV per Np above the one that is given, and has a gap in r²SCAN+U that is about 0.3 eV wider.", "An order of the f orbitals strains the crystal by up to 0.2% and shifts atoms by up to 0.04 Å, which is averaged out in the structure that is given."]}, "run_times": {"this_property": ["r²SCAN+U single point with band energies (12 atoms, 200 k-points, bands at 504 k-points, spin-polarised): 2.1 min on 16 vCPUs (AMD EPYC).", "r²SCAN+U single point, 6 runs (spin-polarised): from 97 s (24 atoms, 80 k-points) to 2.6 min (12 atoms, 160 k-points) on 16 vCPUs, summing to 13 min.", "Together these used 3.9 vCPU-hours."]}}